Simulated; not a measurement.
{"formula": "Zr3C2Sb", "space_group": "P6_3/mmc", "property": "plasma frequency and Fermi velocity", "method": {"name": "r²SCAN", "program": "The DFT code and BoltzTraP2 26.3.1", "known_error": "In our tests on 28 metals, its plasma frequencies missed the measured ones by 13% in the median and were mostly too high, most of all in the magnets Fe and FeSn, at 1.7 and 2.6 times the measured."}, "notes": ["BoltzTraP2 interpolated the bands from 560 irreducible k-points. The sums over the Fermi surface are at 300 K, without spin–orbit coupling. The plasma frequency is Drude's, unscreened. All electrons are taken to have one mean free path λ, which isn't calculated. Correlations that make electrons heavier are left out."], "values": {"plasma_frequency_eV": 4.69, "rms_fermi_velocity_1e5_m_per_s": 6.3, "resistivity_times_mean_free_path_1e-16_ohm_m2": 14.6, "lowest_plasma_frequency_eV": 2.95, "highest_plasma_frequency_eV": 5.35, "resistivity_times_mean_free_path_along_best_axis_1e-16_ohm_m2": 11.5, "resistivity_times_mean_free_path_along_worst_axis_1e-16_ohm_m2": 32.0}, "structure": {"cell": {"a": 3.41, "c": 19.455}, "sites": [["Zr", "2a", 0, 0, 0], ["Zr", "4f", "1/3", "2/3", 0.1313], ["C", "4f", "1/3", "2/3", 0.5717], ["Sb", "2b", 0, 0, 0.25]], "relaxed_in": "r²SCAN", "starting_structure": "a calculated one from the Open Quantum Materials Database"}, "ground_state": {"method": "r²SCAN", "program": "dft", "energy_above_hull_meV_per_atom": 0, "magnetic_order": "none"}, "notes_on_the_results": {"notes": ["The plasma frequency is 5.35 eV in the ab plane and 2.95 along c, with a root mean square of 4.69. On their own k-mesh, these sums have 0.35 states per eV and atom at the Fermi level.", "The resistivity times λ is 11.5 × 10⁻¹⁶ Ω m² in the ab plane and 32.0 along c, with a harmonic mean of 14.6."]}, "run_times": {"this_property": ["r²SCAN single point with band energies (12 atoms, 288 k-points, bands at 48 k-points): 18 s on 4 vCPUs (AMD EPYC).", "r²SCAN single point with band energies, 6 runs (12 atoms, 288 k-points): from 10 s (bands at 120 k-points) to 19 s (bands at 320 k-points) on 16 vCPUs (AMD EPYC), summing to 85 s.", "BoltzTraP2, band interpolation and Boltzmann transport, 4 runs (12 atoms, 8 bands): from 6 s (48 irreducible k-points) to 9 s (560 irreducible k-points) on 4 vCPUs (AMD EPYC), summing to 29 s.", "Together these used 26 vCPU-minutes."]}}